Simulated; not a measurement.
{"formula": "BiZn2VO6", "space_group": "P-1", "property": "point defect", "of": {"defect": "Bi on Zn's site", "site": ["Zn", "2i", 0.2762, 0.9082, 0.5885]}, "method": {"name": "r²SCAN supercell at one k-point, searched from several starting structures in PBEsol, relaxed in VASP, given its energies by single points in our DFT code, corrected for its size, and set against HSE06's band edges", "program": "VASP 6.6.1 for the supercells' structures, with our DFT code for their energies, our DFT code for the band edges and the permittivity, and pydefect 0.10.1 for the correction", "known_error": "This sort of defect wasn't checked systematically, but donors' levels deeper than 0.1 eV were 0.4 eV from measured ones on average, and anion vacancies' 0.6 eV; formation energies were 0.5 eV off for Schottky and Frenkel pairs, nearly all in halides, and a like calculation of neutral oxygen vacancies was 0.8 eV off. All those tests but the oxygen vacancies' had VASP's energies for the supercells, and not our DFT code's. The cells weren't relaxed again in our DFT code, which would usually change the energies only slightly. A capture's relaxation and emission peak are more sensitive to that."}, "caution": "Some of these results are doubtful; see the notes after them.", "structure": {"cell": {"a": 5.725, "b": 6.863, "c": 6.897, "alpha": 80.32, "beta": 79.11, "gamma": 80.56}, "sites": [["Bi", "2i", 0.2157, 0.2963, 0.2147], ["Zn", "2i", 0.2762, 0.9082, 0.5885], ["Zn", "2i", 0.2792, 0.3876, 0.6719], ["V", "2i", 0.2284, 0.8052, 0.1148], ["O", "2i", 0.009, 0.3131, 0.8941], ["O", "2i", 0.135, 0.6605, 0.6209], ["O", "2i", 0.1393, 0.9848, 0.279], ["O", "2i", 0.3373, 0.9058, 0.8823], ["O", "2i", 0.3581, 0.1904, 0.494], ["O", "2i", 0.4448, 0.6222, 0.1944]], "relaxed_in": "r²SCAN", "starting_structure": "a calculated one from the Materials Project"}, "values": {"host_band_gap_eV": 4.05, "stable_charges": [3, 2, 1, 0], "further_charges_may_be_stable": true, "transition_levels": [{"charges": "+3/+2", "above_valence_band_eV": 0.9, "below_conduction_band_eV": 3.14}, {"charges": "+2/+1", "above_valence_band_eV": 0.93, "below_conduction_band_eV": 3.12}, {"charges": "+1/0", "above_valence_band_eV": null, "below_conduction_band_eV": null}], "formation_energy_with_fermi_level_at_valence_band_top_eV": {"+3": -3.69, "+2": -2.79, "+1": -1.87, "0": null}, "formation_energy_with_fermi_level_in_mid_gap_eV": 0.16, "growth_for_these_energies": {"favours_the_defect": "most", "chemical_potentials_from_elements_at_0_K_eV": {"Bi": 0.0, "Zn": -1.05}, "in_equilibrium_with": ["elemental Bi", "solid ZnO from the Materials Project", "solid BiVO₄ from the Materials Project", "solid Bi₆V₃O₁₆ from the Materials Project"]}, "opposite_growth": {"chemical_potentials_from_elements_at_0_K_eV": {"Bi": -1.97, "Zn": -2.17}, "in_equilibrium_with": ["O₂ gas at 1000 K and 1 bar", "solid ZnO from the Materials Project", "solid BiVO₄ from the Materials Project", "solid Zn₃V₂O₈ from the Materials Project"], "adds_to_formation_energy_eV": 0.85}, "unpaired_electrons": {"+3": 0, "+2": 1, "+1": 0}, "capture_of_a_carrier": {"charge_before": 2, "captures": "electron", "zero_phonon_line_eV": 3.12, "relaxation_energy_eV": 0.73, "mean_phonon_energy_meV": 66, "huang_rhys_factor": 11.2, "classical_barrier_to_nonradiative_capture_eV": 1.95, "emission_peak_if_radiative_eV": 2.39, "emission_width_at_300_K_eV": 0.56}}, "ground_state": {"method": "r²SCAN", "program": "our DFT code", "energy_above_hull_meV_per_atom": 3, "magnetic_order": "none"}, "notes_on_the_results": {"notes": ["Charges from +3 to −1 were calculated, in a supercell of 80 atoms whose images lie 10.5 Å apart. There, at one mean-value k-point, away from Γ, VASP relaxed 19 defect structures with PBEsol, and then, with r²SCAN, the best at each charge that the defect held. A relaxation stops, often at its first step in the second functional, once it is predicted to gain under 4 meV more in the first or 8 meV in the second, and that gain is counted. One that runs out of steps may have up to 50 meV left. The size correction (after Kumagai and Oba) uses a static permittivity of 12.7 to 18.4 by axis. Of two sites it is on the one that is lowest at a charge of +3, by 0.91 eV in PBEsol. Its other charges were started only there, and on another site its levels may differ.", "Aligned by the mean electrostatic potential, HSE06's valence-band top lies 0.59 eV below r²SCAN's, and its conduction-band bottom 0.47 eV above r²SCAN's, whose gap is 2.99 eV with the supercell's settings. These values leave out spin–orbit coupling, which narrows the ground state's gap by 0.03 eV. Unless it is said below, a deep level stays put while those edges move, so its depth changes by that edge's shift.", "The formation energies and levels are from single points in our DFT code with r²SCAN, at the same k-point, on the structures that VASP relaxed: the perfect cell's and the defect's at charges of +3, +2 and +1. The elements' energies are our DFT code's too, as the chemical potentials are. The structures, the spins, the orbitals that decide which states count, the band masses and the relaxation that follows a capture are VASP's. So are r²SCAN's own gap and band edges above, and the energy by which the perfect crystal traps a carrier, which therefore compares only roughly with the energies here.", "The level (+1/0) isn't settled: at a charge of 0, its electron might trap itself in so polar a crystal, and no distortion that would trap it was calculated. It isn't known whether the defect can turn negative.", "At a charge of +3, it has 6 O at 2.05 to 2.22 Å, where Zn had 5 O at 1.96 to 2.36 Å. At a charge of +2, with one unpaired electron and 68% of the atoms' spin on three O and one Bi, it has 6 O at 2.16 to 2.36 Å, where Zn had 6 O at 1.96 to 2.42 Å. At a charge of +1, it has 6 O at 2.25 to 2.47 Å, where Zn had 6 O at 1.96 to 2.42 Å.", "These energies put the crystal 3 meV per atom above its competing phases of other formulas, which is within the functional's error, so it is taken as level with them, which narrows the chemical potentials' range or fixes them.", "At a charge of +2 the defect can capture an electron from the conduction-band bottom, which frees 3.12 eV. The atoms then move, by 2.1 amu^½ Å in mass-weighted distance, and give 0.73 eV to phonons, so the emission peaks at 2.39 eV. Of that relaxation, 0.25 eV is the correction for the cell's size, mostly for the ions' polarisation beyond it. The motion and its forces are only those within the cell. By the forces that set off that motion, the phonons' mean energy is 66 meV, and so the Huang–Rhys factor is 11. That makes the band 0.52 eV wide at half its height in the cold, and 0.56 eV at 300 K. The two states' parabolas cross 1.9 eV up, which is the classical barrier to capture without light. Any error in HSE06's gap passes into these energies. Stiff modes rule the phonons' mean energy, so the Huang–Rhys factor is a lower bound. The electron is taken from its band's edge, though by this method it first traps itself in this crystal, by 0.60 eV, which would lower the zero-phonon line by as much. In our tests in GaN, this method's emission peaks were 0.15 to 0.9 eV too low.", "These further numbers aren't settled. With a calculated band mass of 4.2 free-electron masses, a hydrogen-like model would bind the electron at a charge of 0 by roughly 0.27 eV, though it doesn't hold for so tight an orbit.", "These numbers aren't settled, and are only for information. With the Fermi level at the valence-band top, the formation energy came out at 2.02 eV or less at a charge of 0. A bound isn't a run's energy, but that of the next charge with a weakly bound carrier added.", "O₂ is taken as no richer than at 1000 K and 1 bar, and all else is at 0 K. With the Fermi level less than 1.87 eV above the valence-band top its energy is below zero, so it would form until it had pushed the Fermi level back.", "The size correction reaches 1.7 eV, so the energy at a charge of +3 is less sure. The charge +2 is stable by only 0.01 eV, which is within this method's error, so it may not be stable at all. Only the nearest neighbours are listed, so longer bonds may be left out. In such a compound of Bi and V, HSE06's gap may be too wide as well as too narrow, and the levels' depths err with it. The edges' error also passes into the formation energies of charged states, and of those with a shallow or localised carrier.", "The remaining notes are on the crystal's structure and ground state.", "Without spin–orbit coupling, a wide gap in r²SCAN of an oxide of Bi is typically within about 10% of the measured edge of absorption."]}, "run_times": {"this_property": ["Our DFT code, r²SCAN single point (20 atoms, 36 k-points): 10 s on 4 vCPUs (Intel Xeon Platinum 8488C).", "Our DFT code, HSE06 single point with band energies (20 atoms, 30 k-points, bands at 5 k-points): 3.4 min on 16 vCPUs (Intel Xeon).", "Our DFT code, r²SCAN single point with band energies (20 atoms, 80 k-points, bands at 4 k-points): 7 s on 16 vCPUs (Intel Xeon).", "Our DFT code, r²SCAN DFPT Γ-point phonons, permittivity and Born charges with their ground state (20 atoms, 36 k-points, further k-points of its own for the field's response): 37 s on 16 vCPUs (AMD EPYC).", "pydefect, finite-size charge corrections, 22 runs: 2 to 4 s each on 4 vCPUs (Intel Xeon), summing to 55 s.", "Our DFT code, r²SCAN single point, 4 runs (80 atoms, 1 k-point): from 22 s to 2.8 min (spin-polarised, charged cell) on 4 vCPUs (Intel Xeon), summing to 5.1 min.", "Its runs, timed or not, include those on the perfect crystal, and any on an element, but not those behind its hull of competing phases."]}}